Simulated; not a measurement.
{"formula": "SrGe4O9", "space_group": "P321", "property": "phonon spectrum", "method": {"name": "harmonic phonons by finite displacements in r²SCAN", "program": "The DFT code for the forces and phonopy 4.13 for the interpolation, with our own scripts for the force constants and sums", "known_error": "In our tests of r²SCAN on insulators without moments, the highest optical frequency at Γ, without any longitudinal shift, was typically 1.3% from the measured one (91 crystals) and the entropy at 298 K 1.2% (62), with nine in ten within about 6 and 4%, but one soft polar mode was 30% too low."}, "notes": ["The force constants are from frozen waves at 6 distinct wavevectors, on a superlattice that is at least 19 Å across.", "The LO–TO splitting is from Born charges and ε∞ found by perturbation theory with r²SCAN.", "The optical frequencies at Γ are without the shift of the longitudinal modes.", "The sums over the modes are given whether or not the crystal survives to each temperature, and leave out anharmonicity and thermal expansion.", "An instability between the calculated wavevectors could be missed, as could a weak one to a uniform strain.", "The Debye temperature is that of a Debye spectrum with the same mean frequency, and can lie far from the usual one, which rests on the sound waves.", "The dispersion's lines are in the reciprocal axes of the conventional cell, and run from Γ up to the wave that doubles the primitive cell. A point with * is interpolated, which is least sure for the lowest branches, and can make a real mode imaginary. At ζ = 0 the longitudinal modes have their shift for that direction. Only the lowest and the highest modes are listed, and … stands for the rest.", "The remaining notes are on the crystal's structure and ground state.", "The gap in r²SCAN is typically 20 to 30% too narrow, by our tests."], "structure": {"cell": {"a": 11.376, "c": 4.77}, "sites": [["Sr", "3e", 0.3273, 0, 0], ["Ge", "1a", 0, 0, 0], ["Ge", "2d", "1/3", "2/3", 0.1077], ["Ge", "3f", 0.8204, 0, 0.5], ["Ge", "6g", 0.1499, 0.659, 0.6008], ["O", "3f", 0.5111, 0, 0.5], ["O", "6g", 0.0608, 0.1545, 0.237], ["O", "6g", 0.1101, 0.785, 0.7057], ["O", "6g", 0.1799, 0.5776, 0.8787], ["O", "6g", 0.2499, 0.5106, 0.3287]], "relaxed_in": "r²SCAN", "starting_structure": "a measured one from the Crystallography Open Database"}, "values": {"has_imaginary_modes": false, "highest_frequency_cm-1": 927, "optical_frequencies_at_gamma_cm-1": [40, 48, 48, 72, 72, 88, 88, 92, 92, 99, 106, 106, 106, 120, 120, 124, 132, 133, 137, 137, 150, 150, 157, 157, 165, 166, 166, 169, 176, 176, 189, 189, 196, 201, 202, 202, 214, 216, 216, 223, 223, 247, 247, 254, 261, 261, 266, 282, 293, 301, 301, 311, 311, 320, 320, 340, 347, 347, 348, 348, 352, 354, 354, 357, 373, 380, 380, 393, 423, 445, 445, 486, 486, 489, 489, 506, 506, 523, 523, 531, 535, 540, 540, 544, 547, 556, 556, 561, 561, 565, 573, 573, 576, 588, 631, 631, 695, 695, 709, 726, 726, 743, 769, 773, 773, 783, 783, 795, 804, 804, 804, 816, 816, 834, 834, 843, 843, 853, 855, 861, 906, 906, 919], "highest_longitudinal_frequency_at_gamma_cm-1": 920, "frequencies_at_zone_boundary_cm-1": {"M": [28, 41, 47, 50, 52, 55, 62, 70, 85, 86, 89, 89, 95, 100, 110, 113, 115, 115, 119, 122, 130, 143, 146, 148, 151, 152, 156, 165, 166, 169, 170, 180, 181, 188, 190, 195, 198, 202, 206, 218, 225, 228, 235, 238, 245, 247, 250, 255, 256, 271, 271, 295, 304, 309, 317, 319, 319, 327, 330, 339, 340, 349, 350, 352, 355, 356, 373, 375, 376, 391, 401, 417, 447, 448, 485, 488, 489, 490, 510, 516, 517, 519, 525, 534, 543, 547, 548, 548, 551, 554, 560, 561, 563, 569, 579, 584, 615, 628, 643, 696, 702, 709, 724, 748, 758, 771, 782, 782, 787, 790, 791, 797, 801, 809, 823, 828, 828, 833, 844, 844, 858, 859, 862, 905, 916, 919], "A": [53, 53, 63, 63, 77, 97, 97, 102, 102, 102, 106, 107, 111, 111, 111, 124, 124, 131, 131, 142, 142, 146, 147, 147, 155, 165, 166, 166, 178, 178, 183, 194, 194, 197, 200, 200, 206, 208, 208, 214, 214, 224, 225, 225, 232, 232, 238, 243, 243, 256, 261, 264, 264, 275, 275, 277, 278, 286, 298, 311, 337, 337, 350, 385, 385, 392, 392, 404, 404, 418, 426, 449, 449, 450, 477, 477, 490, 490, 510, 510, 526, 526, 532, 537, 539, 541, 543, 558, 558, 564, 566, 566, 570, 570, 570, 575, 583, 600, 600, 689, 700, 700, 726, 736, 736, 748, 748, 762, 762, 783, 792, 794, 794, 813, 813, 831, 831, 836, 841, 849, 849, 891, 898, 906, 906, 927], "L": [57, 62, 68, 68, 73, 86, 96, 96, 97, 104, 106, 109, 110, 113, 117, 120, 123, 124, 138, 138, 142, 145, 152, 155, 159, 164, 165, 169, 171, 176, 185, 194, 196, 198, 200, 202, 205, 208, 211, 211, 215, 216, 226, 227, 231, 235, 237, 239, 241, 249, 254, 258, 266, 277, 277, 279, 283, 303, 312, 317, 321, 329, 337, 387, 389, 389, 396, 400, 404, 424, 432, 441, 449, 451, 478, 484, 484, 490, 510, 513, 521, 523, 528, 538, 539, 542, 543, 558, 559, 561, 562, 566, 571, 575, 579, 581, 586, 592, 596, 691, 700, 700, 732, 732, 736, 744, 744, 766, 771, 776, 777, 792, 802, 818, 822, 824, 826, 838, 843, 848, 850, 890, 891, 906, 916, 922]}, "dispersion_cm-1": {"(ζ, 0, 0)": {"ζ = 0": [0, 0, 0, 40, 48, 49, 72, 72, 88, 88, 92, 92, 99, 106, 106, 109, 120, 123, "…", 855, 861, 906, 914, 919], "ζ = 1/4*": [21, 23, 41, 44, 49, 50, 66, 70, 81, 87, 89, 91, 100, 104, 111, "…", 859, 861, 905, 915, 919], "ζ = 1/2": [28, 41, 47, 50, 52, 55, 62, 70, 85, 86, 89, 89, 95, 100, 110, "…", 859, 862, 905, 916, 919]}, "(ζ, ζ, 0)": {"ζ = 0": [0, 0, 0, 40, 48, 49, 72, 72, 88, 88, 92, 92, 99, 106, 106, 109, 120, 123, "…", 855, 861, 906, 914, 919], "ζ = 1/3*": [27, 44, 44, 53, 56, 56, 62, 62, 83, 90, 97, 97, 99, 99, 99, 112, 112, 119, 119, 119, 120, 143, "…", 843, 843, 859, 859, 863, 904, 918, 918], "ζ = 1/2": [28, 41, 47, 50, 52, 55, 62, 70, 85, 86, 89, 89, 95, 100, 110, "…", 859, 862, 905, 916, 919]}, "(0, 0, ζ)": {"ζ = 0": [0, 0, 0, 48, 48, 53, 72, 72, 88, 88, 92, 92, 99, 106, 106, 111, 120, 120, 124, 133, 137, 137, 138, "…", 854, 861, 866, 906, 906, 920], "ζ = 1/4": [42, 46, 59, 68, 71, 80, 82, 88, 94, 96, 98, 98, 106, 108, 114, "…", 881, 888, 906, 907, 922], "ζ = 1/2": [53, 53, 63, 63, 77, 97, 97, 102, 102, 102, 106, 107, 111, 111, 111, 124, 124, 131, 131, 142, 142, 146, 147, 147, "…", 849, 849, 891, 898, 906, 906, 927]}}, "density_of_states": {"bin_width_cm-1": 50, "percent_of_modes": [1, 7, 10, 10, 9, 6, 6, 5, 3, 4, 7, 8, 2, 1, 4, 5, 6, 2, 2]}, "mean_frequency_cm-1": 409, "mean_frequency_by_element_cm-1": {"Sr": 98, "Ge": 294, "O": 494}, "debye_temperature_of_the_mean_frequency_K": 784, "widest_gap_cm-1": 45, "branch_groups": [{"branches": 99, "range_cm-1": [0, 644], "kinetic_energy_percent": {"O": 57, "Ge": 34}}, {"branches": 24, "range_cm-1": [689, 898], "kinetic_energy_percent": {"O": 90, "Ge": 10}}, {"branches": 3, "range_cm-1": [904, 927], "kinetic_energy_percent": {"O": 93}}], "zero_point_energy_meV_per_atom": 76.0, "vibrational_free_energy_meV_per_atom": {"50 K": 76, "100 K": 74, "200 K": 65, "298 K": 49, "600 K": -34, "1000 K": -198}, "vibrational_entropy_J_per_K_mol_atoms": {"50 K": 1.5, "100 K": 5.1, "200 K": 12.5, "298 K": 18.8, "600 K": 33.1, "1000 K": 45.0}, "isochoric_heat_capacity_J_per_K_mol_atoms": {"50 K": 3.1, "100 K": 7.6, "200 K": 13.9, "298 K": 17.8, "600 K": 22.5, "1000 K": 24.0}, "isochoric_specific_heat_at_298_K_J_per_g_K": 0.476, "mean_on_site_force_constant_N_per_m": {"Sr": 64, "Ge": 543, "O": 288}, "rms_displacement_along_one_axis_at_298_K_Å": {"Sr": 0.122, "Ge": 0.071, "O": 0.092}, "rms_displacement_along_one_axis_at_0_K_Å": {"Sr": 0.049, "Ge": 0.036, "O": 0.057}, "rms_displacement_by_axis_at_298_K_Å": {"Sr": {"c": 0.147, "perpendicular to c": 0.107}, "Ge": {"c": 0.068, "perpendicular to c": 0.073}, "O": {"c": 0.094, "perpendicular to c": 0.091}}}, "ground_state": {"method": "r²SCAN", "program": "dft", "energy_above_hull_meV_per_atom": 0, "magnetic_order": "none"}, "notes_on_the_results": {"notes": ["The zone's boundary is listed only where a wave doubles the cell. The softest mode there has 73% of its kinetic energy on Sr and 17% on Ge, and moves the atoms mostly along c. Sr moves furthest."]}, "run_times": {"this_property": ["r²SCAN single point (42 atoms, 32 k-points): 49 s on 4 vCPUs (AMD EPYC).", "r²SCAN single point, 281 runs: from 16 s (42 atoms, 32 k-points) to 2.0 min (168 atoms, 8 k-points) on 16 vCPUs (AMD EPYC), summing to 4.2 h.", "r²SCAN DFPT permittivity and Born charges with their ground state (42 atoms, 20 k-points, further k-points of its own for the field's response): 75 s on 16 vCPUs (AMD EPYC).", "phonopy, phonon spectrum and thermal properties from given force constants (42 atoms): 17 s on 4 vCPUs (AMD EPYC).", "phonopy, phonon density of states from given force constants (42 atoms): 8 s on 4 vCPUs (AMD EPYC).", "phonopy, phonon dispersion from given force constants (42 atoms): 4 s on 4 vCPUs (AMD EPYC).", "Together these used 67 vCPU-hours."]}}